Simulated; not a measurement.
{"formula": "SrRu2GeN", "space_group": "Cmcm", "property": "Mössbauer parameters", "of": {"nucleus": "99Ru"}, "method": {"name": "r²SCAN", "program": "dft", "known_error": "In our tests its isomer shifts missed 11 measured ones by 0.06 mm/s on average, of a range of 1.9."}, "notes": ["The parameters are for atoms at rest. Velocities are for the γ ray of 89.4 keV. The coupling is eQVzz, for the excited level's tabulated quadrupole moment Q of +231 mb (Stone, IAEA, INDC(NDS)-0833, 2021).", "The isomer shift is against Ru metal, from the density at the nucleus by a straight line that is fitted to the measured shifts of 11 sites. Four of those are complex ions, which we calculated in salts of our own choice. We haven't compared this nucleus's calculated couplings with measured ones.", "Where the asymmetry is near 1, the signs and Vzz's axis say little."], "structure": {"cell": {"a": 3.957, "b": 11.209, "c": 7.323}, "sites": [["Sr", "4c", 0, 0.4531, 0.25], ["Ru", "8f", 0, 0.1611, 0.0547], ["Ge", "4c", 0, 0.7297, 0.25], ["N", "4a", 0, 0, 0]], "relaxed_in": "r²SCAN", "starting_structure": "a calculated one from the Alexandria database"}, "values": {"sites": {"Ru": {"isomer_shift_mm_per_s": -0.32, "quadrupole_coupling_mm_per_s": 0.68, "Vzz_1e21_V_per_m2": 8.73, "asymmetry": 0.87, "Vzz_axis": "towards a neighbouring N"}}}, "ground_state": {"method": "r²SCAN", "program": "dft", "energy_above_hull_meV_per_atom": 0, "magnetic_order": "none"}, "notes_on_the_results": {"notes": ["By Löwdin's projections, Ru's d orbitals hold 7.22 electrons, and dxy + dx²−y² − (dxz + dyz)/2 − dz² is +0.60, with z along the axis of Vzz. These counts move charge from anions to cations, so they compare only between sites with like neighbours, and to about 0.03 electron. A positive imbalance makes Vzz more positive, but uneven p orbitals, which aren't counted, often outweigh it."]}, "run_times": {"this_property": ["r²SCAN single point with electric field gradients, 2 runs (10 atoms): 12 s (1,152 k-points) and 23 s (2,400 k-points) on 16 vCPUs (AMD EPYC).", "r²SCAN single point (10 atoms, 540 k-points): 33 s on 4 vCPUs (AMD EPYC).", "Together these used 12 vCPU-minutes."]}}